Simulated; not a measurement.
{"formula": "BeGeN2", "space_group": "Pna2_1", "property": "elastic stiffness", "method": {"name": "r²SCAN, from the stresses under strains of about 1% with the atoms relaxed, at 0 K", "program": "dft", "known_error": "In our tests of r²SCAN on semiconductors and insulators without moments, the bulk modulus was typically 6% from the measured one (167 crystals), and the shear modulus 4%, mostly too high (57)."}, "notes": ["The constants are the independent ones, in Voigt's notation, with x along a and y in the plane of a and b.", "The first three moduli are a polycrystal's, as Hill's means of Reuss's and Voigt's bounds, and they give the sound speeds and the Debye temperature. The hydrostatic bulk modulus is a single crystal's, in the limit of zero pressure. The minimum conductivity is Cahill's estimate of what vibrations alone would carry in the same solid fully disordered, at high temperature, and isn't the crystal's.", "An elastically stable crystal can still have unstable vibrations.", "The remaining notes are on the crystal's structure and ground state.", "The gap in r²SCAN is typically 20 to 30% too narrow, by our tests."], "values": {"bulk_modulus_GPa": 208, "shear_modulus_GPa": 157, "young_modulus_GPa": 377, "poisson_ratio": 0.2, "elastically_stable": true, "elastic_constants_GPa": {"C11": 443, "C12": 114, "C13": 76.5, "C22": 427, "C23": 71.6, "C33": 481, "C44": 138, "C55": 133, "C66": 161}, "density_g_per_cm3": 4.96, "hydrostatic_bulk_modulus_GPa": 208, "bulk_modulus_bounds_GPa": [208, 208], "shear_modulus_bounds_GPa": [156, 159], "universal_anisotropy_index": 0.11, "bulk_over_shear_modulus": 1.32, "young_moduli_along_x_y_z_GPa": [406, 392, 462], "linear_compressibilities_along_x_y_z_per_TPa": [1.56, 1.66, 1.58], "longitudinal_sound_speed_km_per_s": 9.19, "transverse_sound_speed_km_per_s": 5.64, "mean_sound_speed_km_per_s": 6.22, "debye_temperature_K": 885, "minimum_lattice_thermal_conductivity_W_per_m_K": 2.6}, "structure": {"cell": {"a": 5.144, "b": 5.906, "c": 4.837}, "sites": [["Be", "4a", 0.0803, 0.1251, 0], ["Ge", "4a", 0.09, 0.6245, -0.0002], ["N", "4a", 0.0739, 0.1171, 0.366], ["N", "4a", 0.0892, 0.6326, 0.3856]], "relaxed_in": "r²SCAN", "starting_structure": "a calculated one from the Materials Project"}, "ground_state": {"method": "r²SCAN", "program": "dft", "energy_above_hull_meV_per_atom": 0, "magnetic_order": "none"}, "run_times": {"this_property": ["r²SCAN relaxation in a fixed cell for the elastic constants, 6 runs (16 atoms, 120 k-points): from 17 s (5 steps) to 37 s (6 steps) on 16 vCPUs (AMD EPYC), summing to 3.0 min."]}}